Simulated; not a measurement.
{"material": "amorphous Ge₅₉Ba₂₂Al₁₃Ti₆ oxide", "family": "optical oxide films and glasses", "design": {"base": "Ge", "second": "Ti", "second_percent": 6, "third": "Al", "third_percent": 13, "fourth": "Ba", "fourth_percent": 22}, "nominal_atomic_percent": {"Al": 4.79, "Ba": 8.1, "Ge": 21.73, "O": 63.17, "Ti": 2.21}, "method": "One cell of this glass, which learned potentials quenched from the melt and DFT then relaxed. One cell's values scatter about the glass's. Springs kept the hot anions from pairing. So fast a quench leaves more disorder than a real glass has, and the composition may really crystallise or unmix. VASP then calculated the cells in r²SCAN+rVV10 at one k-point, without spin. A cell counts as relaxed if no force is over 0.15 eV/Å. A learned potential proposes how the ions follow a strain or a field, and directions in which it slides are pinned. That can leave one cell's modulus a fifth too high. The moduli are Voigt's averages, an upper bound. Neighbours are counted within 1.32 times the cation's usual distance to its three nearest anions, and their means are over the cations. The mean bond length averages each kind of bond's median. The formation energy is from the elements' crystals and molecules, whose runs had their own cutoff and k-meshes, with no correction. The electrons' responses are plain r²SCAN's. The spectrum is of independent electrons on a finer mesh, with the empty bands raised by HSE06's shift. Tauc's line is fitted where α is 30,000 to 200,000 per cm, and no gap is given where it ends well below the cells' lowest transitions. The index is at 633 nm, from ε∞ in a finite field, with that spectrum's dispersion.", "check_against_measurements": {"summary": "Against measurements on dense films and bulk glasses of oxides and oxynitrides, this method's mean error, and its root-mean-square error in a change, were: density 1% low and 5% (45 cases); Young's modulus 18% low and 21% (29 cases); index 1% high and 3% (34 cases); dielectric constant κ 3% low and 37% (76 cases); Tauc gap 13% low and 23% (31 cases, and 1 with no value). Over amorphous materials of all sorts, they were 1% high and 2% for 50 bond lengths, and 1% high and 13% for 53 coordination numbers. No formation energy or thermal conductivity was compared.", "properties": {"density": {"bar": "met", "least_change_taken_as_resolved": "12%"}, "Young's modulus": {"bar": "missed, with an error in a change of 21% (23% among films), against a bar of 11% and 64% for predicting no change", "least_change_taken_as_resolved": "26%"}, "refractive index": {"bar": "missed, with an error in a change of 4.1% among films, against a bar of 3.5% and 19% for predicting no change", "least_change_taken_as_resolved": "7%"}, "dielectric constant κ": {"bar": "missed, with an error in a change of 37% (45% among films), against a bar of 15% and 90% for predicting no change", "least_change_taken_as_resolved": "57%"}, "Tauc gap": {"bar": "missed, with an error in a change of 23%, against a bar of 9% and 39% for predicting no change", "least_change_taken_as_resolved": "26%"}, "mean bond length": {"bar": "missed, with an error in a change of 2.7% among films, against a bar of 2% and 22% for predicting no change", "least_change_taken_as_resolved": "4%"}, "mean coordination number": {"bar": "missed, with an error in a change of 13% (15% among films), against a bar of 10% and 69% for predicting no change", "least_change_taken_as_resolved": "17%"}}}, "atoms_in_the_cell": {"Al": 4, "Ba": 9, "Ge": 22, "O": 63, "Ti": 2}, "density_g_per_cm3": 4.311, "youngs_modulus_gpa": 51.466, "mean_coordination": 4.892, "mean_bond_length_angstrom": 2.157, "formation_energy_ev_per_atom": -2.325, "bulk_modulus_gpa": 43.988, "shear_modulus_gpa": 19.719, "failures": [], "structure_from_the_learned_potential": {"cubic_cell_side_angstrom": 11.627, "positions_angstrom": {"Al": [[5.567, 4.96, 2.576], [3.704, 2.274, 8.128], [10.351, 7.054, 1.337], [7.356, 7.255, 1.495]], "Ba": [[9.426, 8.442, 4.356], [8.47, 0.436, 3.235], [9.011, 4.07, 0.991], [2.098, 6.979, 9.778], [7.984, 0.472, 7.524], [0.306, 10.317, 11.603], [3.105, 5.525, 5.53], [11.424, 2.074, 8.528], [3.703, 0.473, 2.443]], "Ge": [[5.168, 7.99, 3.457], [0.009, 7.446, 7.162], [9.633, 5.084, 6.473], [0.09, 3.285, 5.1], [0.194, 5.628, 2.935], [0.331, 0.156, 3.982], [2.268, 2.564, 10.925], [4.01, 10.22, 11.082], [11.604, 10.319, 8.006], [8.279, 4.024, 9.072], [5.979, 5.363, 11.013], [8.748, 9.305, 0.076], [4.488, 10.0, 7.851], [5.208, 2.214, 10.777], [0.33, 1.943, 1.517], [6.095, 10.352, 5.156], [6.89, 11.478, 11.143], [7.372, 3.679, 4.715], [2.406, 11.546, 6.347], [3.037, 7.883, 1.094], [5.748, 4.308, 7.158], [6.082, 7.192, 8.528]], "O": [[8.795, 6.517, 2.052], [5.421, 10.884, 0.304], [1.606, 6.872, 7.11], [7.725, 7.562, 8.783], [1.398, 8.039, 0.601], [5.225, 6.415, 9.889], [6.721, 8.281, 2.745], [6.264, 5.833, 1.075], [10.269, 2.011, 1.672], [7.106, 11.001, 9.556], [11.007, 4.455, 3.981], [8.257, 10.954, 0.545], [3.097, 9.998, 6.78], [0.855, 0.029, 7.13], [1.932, 5.506, 3.106], [11.248, 5.388, 1.298], [9.216, 2.758, 9.667], [7.047, 3.431, 7.956], [5.743, 10.763, 6.9], [11.181, 9.096, 6.73], [10.673, 10.686, 3.997], [8.058, 2.168, 5.041], [7.83, 10.348, 5.23], [10.504, 6.551, 6.081], [10.316, 11.379, 8.458], [5.911, 6.044, 7.197], [9.826, 6.661, 11.186], [3.76, 8.601, 2.555], [7.403, 8.21, 0.044], [11.054, 7.128, 8.788], [10.553, 3.592, 6.484], [11.252, 7.264, 3.003], [2.215, 4.228, 11.384], [5.247, 8.768, 5.018], [11.26, 1.674, 4.576], [6.667, 1.609, 11.541], [1.627, 3.497, 5.75], [9.168, 5.268, 8.184], [2.297, 2.411, 9.189], [0.777, 1.708, 11.385], [3.972, 8.464, 11.274], [3.457, 6.178, 0.971], [4.137, 3.927, 7.65], [5.064, 3.925, 11.089], [4.228, 3.885, 2.268], [1.985, 11.54, 4.624], [0.952, 9.539, 9.185], [8.272, 5.074, 5.4], [5.607, 11.444, 3.931], [1.556, 3.038, 2.08], [5.032, 6.251, 3.643], [7.012, 4.052, 3.035], [5.089, 1.804, 9.12], [5.761, 3.894, 5.462], [0.855, 0.401, 2.278], [2.718, 10.8, 0.398], [3.459, 1.19, 6.807], [4.029, 10.704, 9.383], [4.811, 8.314, 8.158], [9.964, 8.862, 1.261], [9.598, 9.146, 10.171], [3.704, 1.753, 11.595], [7.589, 4.947, 10.426]], "Ti": [[2.698, 4.567, 1.62], [9.441, 7.378, 9.641]]}}, "structure_relaxed_by_dft": {"cubic_cell_side_angstrom": 11.593, "positions_angstrom": {"Al": [[5.543, 4.934, 2.563], [3.697, 2.285, 8.083], [10.323, 7.005, 1.315], [7.324, 7.246, 1.479]], "Ba": [[9.332, 8.365, 4.345], [8.438, 0.419, 3.211], [8.948, 4.033, 0.952], [2.192, 7.033, 9.681], [7.979, 0.484, 7.475], [0.318, 10.281, 11.593], [3.102, 5.455, 5.481], [11.386, 2.1, 8.563], [3.674, 0.63, 2.494]], "Ge": [[5.151, 7.97, 3.466], [0.037, 7.431, 7.13], [9.604, 5.072, 6.44], [0.065, 3.223, 5.107], [0.176, 5.587, 2.937], [0.302, 0.103, 3.977], [2.276, 2.534, 10.897], [4.01, 10.228, 11.117], [11.561, 10.309, 8.026], [8.255, 4.043, 9.054], [5.93, 5.377, 10.98], [8.744, 9.246, 0.013], [4.479, 10.036, 7.879], [5.222, 2.205, 10.715], [0.316, 1.922, 1.521], [6.07, 10.347, 5.152], [6.891, 11.433, 11.082], [7.352, 3.661, 4.691], [2.381, 11.522, 6.339], [3.028, 7.849, 1.1], [5.733, 4.32, 7.129], [6.068, 7.208, 8.488]], "O": [[8.756, 6.491, 2.032], [5.443, 10.881, 0.35], [1.644, 6.872, 7.033], [7.721, 7.574, 8.697], [1.392, 7.982, 0.576], [5.179, 6.407, 9.829], [6.695, 8.282, 2.725], [6.233, 5.826, 1.081], [10.215, 1.997, 1.666], [7.035, 10.928, 9.488], [10.963, 4.419, 3.999], [8.293, 10.913, 0.479], [3.082, 9.986, 6.802], [0.823, 0.055, 7.116], [1.92, 5.471, 3.093], [11.206, 5.329, 1.294], [9.188, 2.797, 9.707], [7.054, 3.445, 7.905], [5.722, 10.781, 6.891], [11.122, 9.084, 6.752], [10.602, 10.601, 3.983], [8.053, 2.153, 5.031], [7.81, 10.333, 5.235], [10.499, 6.528, 6.045], [10.286, 11.378, 8.514], [5.884, 6.063, 7.148], [9.798, 6.611, 11.132], [3.715, 8.549, 2.59], [7.371, 8.173, 0.007], [11.083, 7.056, 8.763], [10.487, 3.552, 6.488], [11.202, 7.227, 2.989], [2.195, 4.202, 11.357], [5.236, 8.753, 5.029], [11.18, 1.625, 4.559], [6.7, 1.613, 11.463], [1.603, 3.424, 5.776], [9.15, 5.29, 8.159], [2.305, 2.397, 9.159], [0.78, 1.676, 11.358], [3.998, 8.461, 11.279], [3.478, 6.142, 0.97], [4.115, 3.944, 7.624], [5.06, 3.908, 11.077], [4.206, 3.847, 2.279], [1.964, 11.481, 4.612], [0.986, 9.526, 9.177], [8.235, 5.083, 5.367], [5.592, 11.445, 3.92], [1.565, 2.993, 2.094], [5.046, 6.221, 3.65], [6.986, 4.01, 3.001], [5.101, 1.818, 9.048], [5.734, 3.867, 5.437], [0.83, 0.375, 2.278], [2.72, 10.778, 0.496], [3.451, 1.206, 6.761], [3.993, 10.733, 9.413], [4.785, 8.339, 8.176], [9.946, 8.808, 1.22], [9.609, 9.072, 10.081], [3.723, 1.72, 11.548], [7.546, 5.007, 10.368]], "Ti": [[2.685, 4.546, 1.607], [9.439, 7.3, 9.567]]}}, "run_times": ["melt and quench on the learned potential PET-MAD-S 1.6 (with VASP's single points, to correct its pressure), 6 runs (98 to 103 atoms): 8,155 to 11,718 s each on 4 vCPUs (AMD EPYC).", "r²SCAN+rVV10 relaxation in VASP, 6 runs (98 to 103 atoms): 1,591 to 5,415 s each on 16 vCPUs (AMD EPYC).", "r²SCAN response to a field in VASP, 4 runs (98 to 103 atoms): 2,145 to 3,955 s each on 16 vCPUs (AMD EPYC, Intel Xeon).", "r²SCAN+rVV10 force constants in VASP, 4 runs (98 to 103 atoms): 1,260 to 2,560 s each on 16 vCPUs (AMD EPYC, Intel Xeon).", "r²SCAN+rVV10 elastic constants in VASP, 6 runs (98 to 103 atoms): 1,905 to 5,343 s each on 16 vCPUs (AMD EPYC, Intel Xeon).", "HSE06 levels in VASP, 4 runs (98 to 103 atoms): 334 to 547 s each on 16 vCPUs (AMD EPYC, Intel Xeon).", "r²SCAN optical spectrum in VASP, 4 runs (98 to 103 atoms): 1,056 to 2,341 s each on 16 vCPUs (AMD EPYC, Intel Xeon)."]}